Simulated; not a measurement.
{"formula": "Zr8FeIr3", "space_group": "C222", "property": "altermagnetism and spin splitting", "method": {"name": "r²SCAN", "program": "dft", "known_error": "Its classing of a given order agreed with a second analysis for all 137 antiferromagnets in our tests, so it is as sure as the calculated order and structure."}, "notes": ["In the calculated order, spins are opposed in half of the Fe–Fe pairs at 5.40 Å and in all at 5.77 Å. The real crystal's pattern can be another.", "The values leave out spin–orbit coupling.", "The remaining notes are on the crystal's structure and ground state.", "r²SCAN puts the magnetic metals Cr, Fe and Co too low in energy beside many of their compounds, so one that has been made can seem unstable, most of all where that element is among its competing phases.", "r²SCAN can give a metal moments that are too large, or that the real one lacks, and can choose the wrong order."], "caution": "The crystal's structure or ground state is in some doubt; see the notes after the results.", "structure": {"cell": {"a": 5.775, "b": 9.138, "c": 9.14}, "sites": [["Zr", "4k", 0.25, 0.25, 0.0738], ["Zr", "4k", 0.25, 0.25, 0.4239], ["Zr", "8l", 0.247, 0.0745, 0.7541], ["Fe", "2a", 0, 0, 0], ["Ir", "2b", 0, 0.5, 0], ["Ir", "2c", 0.5, 0, 0.5], ["Ir", "2d", 0, 0, 0.5]], "relaxed_in": "r²SCAN", "starting_structure": "a calculated one, made by putting other elements into a structure from the Materials Project or the Crystallography Open Database and relaxing it with the learned potential PET-OMat"}, "values": {"is_altermagnet": false, "largest_spin_moment_within_a_sphere_μB": 1.74}, "ground_state": {"method": "r²SCAN", "program": "dft", "energy_above_hull_meV_per_atom": 52, "magnetic_order": "antiferromagnetic"}, "notes_on_the_results": {"notes": ["It isn't an altermagnet, since a translation takes one spin's atoms to the other's, which makes the two spins' bands the same at every k-point. None of the orders that were searched is one.", "The remaining notes are on the crystal's structure and ground state.", "In its magnetic order, a distortion shifts atoms by up to 0.02 Å, which is averaged out in the structure that is given."]}}